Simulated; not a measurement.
{"formula": "SrBiO3", "space_group": "P2_1/c", "property": "point defect", "of": {"defect": "C on O's site", "site": ["O", "4e", 0.2345, 0.6932, 0.4476]}, "method": {"name": "r²SCAN supercell at one k-point, searched from several starting structures in PBEsol, corrected for its size, and set against HSE06's band edges", "program": "VASP 6.6.1, with our DFT code for the band edges and the permittivity, and pydefect 0.10.1 for the correction", "known_error": "Twenty-four acceptors' levels were 0.26 eV from measured ones on average, and mostly too deep; formation energies were 0.5 eV off for Schottky and Frenkel pairs, nearly all in halides, and a like calculation of neutral oxygen vacancies was 0.8 eV off."}, "notes": ["Only the nearest neighbours are listed, so longer bonds may be left out.", "The remaining notes are on the crystal's structure and ground state.", "With spin–orbit coupling a gap in r²SCAN is usually too narrow, so it needn't be nearer the real one than the gap without."], "caution": "Some of these results are doubtful; see the notes after them.", "values": {"host_band_gap_eV": 1.19, "stable_charges": null, "transition_levels": [{"charges": "+2/+1", "above_valence_band_eV": null, "below_conduction_band_eV": null}], "formation_energy_with_fermi_level_at_valence_band_top_eV": {"+2": 6.5, "+1": null}, "formation_energy_with_fermi_level_in_mid_gap_eV": null, "growth_for_these_energies": {"chemical_potentials_from_elements_at_0_K_eV": {"C": -4.57, "O": -0.78}, "in_equilibrium_with": ["solid SrBi₂O₄ from the Materials Project", "solid Sr₂Bi₂O₅ from the Materials Project", "solid SrCO₃ from the Materials Project"]}}, "structure": {"cell": {"a": 5.947, "b": 6.128, "c": 10.363, "beta": 124.94}, "sites": [["Sr", "4e", 0.2366, 0.0502, 0.7507], ["Bi", "2a", 0, 0, 0], ["Bi", "2d", 0.5, 0, 0.5], ["O", "4e", 0.1298, 0.2154, 0.4413], ["O", "4e", 0.2345, 0.6932, 0.4476], ["O", "4e", 0.3419, 0.0417, 0.2376]], "relaxed_in": "r²SCAN", "starting_structure": "a measured one from the Crystallography Open Database"}, "ground_state": {"method": "r²SCAN", "program": "our DFT code", "energy_above_hull_meV_per_atom": 0, "magnetic_order": "none"}, "notes_on_the_results": {"notes": ["Charges from +2 to −2 were calculated, in a supercell of 80 atoms whose images lie 11.9 Å apart. There, at one mean-value k-point, away from Γ, VASP relaxed 17 defect structures with PBEsol, and then, with r²SCAN, the best at each charge that the defect held. A relaxation stops, often at its first step in the second functional, once it is predicted to gain under 4 meV more in the first or 8 meV in the second, and that gain is counted. One that runs out of steps may have up to 50 meV left. The size correction (after Kumagai and Oba) uses a static permittivity of 26 to 37 by axis. Of three sites it is on the one that is lowest at a charge of −2, by 0.03 and 0.07 eV in PBEsol. Its other charges were started only there, and on another site its levels may differ.", "Aligned by the mean electrostatic potential, HSE06's valence-band top lies 0.36 eV below r²SCAN's, and its conduction-band bottom 0.13 eV above r²SCAN's, whose gap is 0.70 eV with the supercell's settings. These values leave out spin–orbit coupling, which narrows the ground state's gap by 0.10 eV. Unless it is said below, a deep level stays put while those edges move, so its depth changes by that edge's shift.", "The level (+2/+1) isn't settled: at a charge of +1, not every starting structure settled in the search for a distortion that traps its electron.", "At a charge of −2, it has 2 O at 1.27 to 1.34 Å and 1 Sr at 2.56 Å, where O had 2 Bi at 2.12 to 2.31 Å and 1 Sr at 2.53 Å, and lies 1.8 Å off the site, and one O atom has moved 1.4 Å off its site. At a charge of −1, with one unpaired electron and 51% of the atoms' spin on four O and one Bi, it has 2 O at 1.27 to 1.34 Å and 1 Sr at 2.57 Å, where O had 2 Bi at 2.12 to 2.31 Å and 1 Sr at 2.53 Å, and lies 1.8 Å off the site, and one O atom has moved 1.4 Å off its site. At a charge of +2, it has 2 O at 1.27 to 1.35 Å and 1 Sr at 2.64 Å, where O had 2 Bi at 2.12 to 2.31 Å and 1 Sr at 2.53 Å, and lies 1.9 Å off the site, and one O atom has moved 1.3 Å off its site.", "By these energies the crystal can't form from O₂ at 1000 K and 1 bar (−1.10 eV for O), so the growth that needs the least of that gas is taken, whether or not it is the best.", "The following capture's numbers are only for information, and aren't settled, since the energy of one of its two charges isn't. At a charge of −1 the defect can capture a hole from the valence-band top, which frees 0.62 eV. Its luminescence isn't settled, since with the atoms held the charge of 0 came out below its relaxed state, so these numbers are only for information. The relaxation is −0.17 eV within the cell, and −0.09 eV with the correction for its size, which would put the emission's peak at 0.71 eV. This capture is at the level (0/−1), 0.62 eV above the valence-band top and 0.58 eV below the conduction-band bottom. That isn't among the levels above, since the state at a charge of 0 misses being stable by 0.25 eV where it comes nearest. In that state, it has 2 O at 1.26 to 1.37 Å and 1 Sr at 2.58 Å, where O had 2 Bi at 2.12 to 2.31 Å and 1 Sr at 2.53 Å, and lies 1.9 Å off the site, and one O atom has moved 1.5 Å off its site.", "Not every starting structure settled in the search for a distortion that traps an electron at a charge of +2, so a lower state at a charge of +1 may have been missed.", "These further numbers aren't settled. A state at a charge of +1 isn't counted, since a carrier might trap itself more deeply. If it is counted, then by r²SCAN's own states, at +2, +1, 0, −1 and −2, (+2/+1) lies 0.40 eV below the conduction-band bottom, and (+1/−2) lies 0.29 eV below the conduction-band bottom.", "At a charge of 0 the search missed a lower structure, that of the next charge, so its energy and levels aren't settled. That charge may be the lowest in mid-gap, so the energy there isn't settled. Whether a charge more negative than +1 is stable isn't known, since that turns on an energy that this method can't give.", "These numbers aren't settled, and are only for information. The charges that came out stable are +2, −1 and −2. With the Fermi level at the valence-band top, the formation energy came out at 7.67 eV or less at a charge of +1, 8.49 eV at 0, 9.10 eV at −1 and 10.00 eV at −2. A bound isn't a run's energy, but that of the next charge with a weakly bound carrier added. Counted from the valence-band top, the runs put the level (+2/−1) at 0.87 eV and the level (−1/−2) at 0.89 eV. In mid-gap the formation energy came out at 7.70 eV.", "The remaining notes are on the crystal's structure and ground state.", "Learned potentials relaxed some other structures of this formula and put them higher, and DFT didn't calculate them, so one may still be lower.", "At its size, the gap in r²SCAN is typically 20 to 40% too narrow, by our tests, and can be under half the real one."]}, "run_times": {"this_property": ["Our DFT code, r²SCAN single point (20 atoms, 126 k-points): 7 s on 16 vCPUs (AMD EPYC).", "Our DFT code, HSE06 single point with band energies (20 atoms, 60 k-points, bands at 6 k-points): 3.0 min on 16 vCPUs (AMD EPYC).", "Our DFT code, r²SCAN single point with band energies (20 atoms, 75 k-points, bands at 4 k-points): 14 s on 4 vCPUs (AMD EPYC).", "Our DFT code, r²SCAN DFPT Γ-point phonons, permittivity and Born charges with their ground state (20 atoms, 72 k-points, further k-points of its own for the field's response): 92 s on 16 vCPUs (AMD EPYC).", "pydefect, finite-size charge corrections, 18 runs: 2 to 3 s each on 4 vCPUs (AMD EPYC), summing to 41 s.", "Its runs, timed or not, include those on the perfect crystal, and any on an element, but not those behind its hull of competing phases."]}}